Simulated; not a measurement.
{"formula": "NaPa2UO8", "space_group": "F222", "property": "magnetic ground state among collinear orders", "method": {"name": "r²SCAN", "program": "dft", "known_error": "On compounds of Ce, Yb and the actinides in our tests, it told rightly whether a magnet has a net moment or is an antiferromagnet in 29 of 41, and gave moments to 30 of 43 that have no magnetic order. Its competing phases and elements may have used any of our builds. Put on one zero, their energies agreed within 0.13 meV per atom in nine of ten, but about one magnetic run in fifty ended in another state."}, "notes": ["The moments are spins alone, and a site's is that within a sphere whose radius is about 0.4 of its atom's shortest bond.", "The values with spin–orbit coupling rest on a further run, with no atom moved and the spins started along c. All the others leave it out. A small change in an actinide's spin doesn't show that the coupling matters little.", "Few compounds of Pa have been made, so a missing competing phase is likelier than usual.", "A partly filled 5f shell has several states in r²SCAN, and a calculation can end in one that is up to 0.1 eV per atom above the lowest, with another gap and another ranking of the magnetic orders. An order of the 5f electrons can distort a crystal far more here than it really does: in our tests it strained a cubic one by 3.5%.", "The moments on uranium are the spins alone, without the orbital moment, which opposes the spin and is usually as large or larger. The real moments on uranium, and their order, may be quite different, or they may vanish.", "r²SCAN puts the filled 5f levels of uranium too high and the empty ones too low, so the real gap may be much wider than r²SCAN's, as it was by 1.5 to 2 eV in our tests of three dioxides.", "The ground state's two gaps alone don't show whether spin–orbit coupling has inverted the bands.", "With spin–orbit coupling a gap in r²SCAN is usually too narrow, unless the bands are inverted, so it needn't be nearer the real one than the gap without."], "caution": "Some of these results are doubtful; see the notes after them.", "values": {"magnetic_order": "ferromagnetic", "kind_of_order_is_decided_in_this_method": false, "net_moment_μB_per_formula_unit": 1.0, "magnetisation_T": 0.076, "site_moments_μB": {"U": 0.88}, "with_spin_orbit": {"sizes_of_spin_moments_μB": {"U": 0.78}, "net_spin_moment_μB_per_formula_unit": 0.9}, "without_it_on_the_same_k_points": {"sizes_of_spin_moments_μB": {"U": 0.88}, "net_spin_moment_μB_per_formula_unit": 1.0}, "list_of_orders_from_another_structure_or_filling": [{"order": "parallel spins", "energy_meV_per_magnetic_atom": 0}, {"order": "spins opposed in none of the U–U pairs at 5.36 Å and all at 6.52 Å", "energy_meV_per_magnetic_atom": 0.0}, {"order": "spins opposed in half of the U–U pairs at 5.36 Å and half at 6.52 Å", "energy_meV_per_magnetic_atom": 0.8}, {"order": "spins opposed in all of the U–U pairs at 5.36 Å and none at 6.52 Å", "energy_meV_per_magnetic_atom": 1.3}]}, "structure": {"cell": {"a": 7.461, "b": 7.704, "c": 10.69}, "sites": [["Na", "4a", 0, 0, 0], ["Pa", "4b", 0, 0, 0.5], ["Pa", "4c", 0.25, 0.25, 0.25], ["U", "4d", 0.25, 0.25, 0.75], ["O", "16k", 0.0174, 0.2443, 0.6297], ["O", "16k", 0.2346, 0.0162, 0.3705]], "relaxed_in": "r²SCAN", "starting_structure": "a calculated one from the Alexandria database"}, "ground_state": {"method": "r²SCAN", "program": "dft", "energy_above_hull_meV_per_atom": 9}, "notes_on_the_results": {"notes": ["By their coarse meshes of k-points, the list's energies can be several meV off.", "The runs in the list of orders had another structure, spin state or filling of the orbitals than the ground state, so their energies don't measure the coupling of its spins.", "The crystal's relaxation began in space group I-4m2 with 12 atoms in the primitive cell, and didn't keep that symmetry.", "The magnetic order is undecided, since the lowest states are too close to rank with confidence. One of them has opposed spins and no net moment, and the values are for another.", "This is the lowest state found from 12 collinear starts. The list's distances and energies, per U, are from rougher runs with fewer k-points, on one structure close to the final one. With the two compared states relaxed and with the full k-points, the best other state lies 0.1 meV per U higher. In the rougher runs, an opposed order at +1.3 meV per U has a gap in r²SCAN that is 0.09 eV wider than parallel spins'. The list leaves out further states, from +1.3 up.", "The starting structure's symmetry leaves electrons in a partly filled degenerate level, so strains that split it were tried too, and led to this state.", "Parallel spins gain 354 meV per U on leaving the crystal's symmetry, under which the electrons share a degenerate level's orbitals equally. That comes from filling some of those orbitals rather than others, together with the distortion, and mostly from the filling if the atoms hardly move.", "Spin–orbit coupling, which the search of orders leaves out, splits an f shell's levels by itself, so the real crystal may gain nothing by distorting."]}}